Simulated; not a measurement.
{"formula": "AlO(OH)", "space_group": "Pmn2_1", "property": "relaxed structure and ground state", "method": {"name": "r²SCAN0", "program": "dft", "in_general": "The crystal is relaxed with density functional theory in a plane-wave PAW code, using r²SCAN0, a hybrid of r²SCAN with a quarter of exact exchange, with spin. DFT starts from a learned potential's guess (PET-MAD or PET-OMat) where that lies near the starting structure, and from the starting structure too where the guess goes far. A few collinear magnetic orders are tried wherever a moment survives, and the relaxation keeps the starting symmetry unless such an order lowers it. All this is at 0 K, for perfectly ordered crystals, without zero-point energy, spin–orbit coupling, a Hubbard U or long-range dispersion forces. Here r²SCAN relaxes each crystal first and searches its magnetic orders. r²SCAN0 then relaxes it again on a coarser k-mesh, and its energy is corrected to the usual mesh by the change that r²SCAN shows between the two. In HSE06, where we tested it, that leaves an error of about 2 meV per atom in an insulator, and up to 20 in a metal. Where both functionals give a crystal no moments and a gap of over 0.15 eV, and r²SCAN shows that the coarser mesh displaces its structure, that is corrected in the same way."}, "values": {"volume_Å3_per_atom": 6.93, "density_g_per_cm3": 3.59, "formation_energy_eV_per_atom": -2.527, "band_gap_eV": 9.41, "least_direct_gap_eV": 9.41, "magnetic_order": "none"}, "structure": {"cell": {"a": 2.812, "b": 4.209, "c": 4.684}, "sites": [["Al", "2a", 0, 0.2224, 0], ["O", "2a", 0, -0.0005, 0.3402], ["O", "2a", 0, 0.502, 0.6456], ["H", "2a", 0, 0.31, 0.5189]], "relaxed_in": "r²SCAN0", "starting_structure": "a measured one from the Crystallography Open Database", "before_relaxation": {"space_group": "Pmn2_1", "cell": {"a": 2.832, "b": 4.224, "c": 4.712}, "sites": [["Al", "2a", 0, 0.2251, 0], ["O", "2a", 0, 0.0013, 0.344], ["O", "2a", 0, 0.5008, 0.647], ["H", "2a", 0, 0.3002, 0.5166]]}}, "measured": ["Measured at an unlisted temperature: a = 2.832 Å, b = 4.224 Å and c = 4.712 Å (Komatsu et al., Physics and Chemistry of Minerals 38, 727, 2011; COD 1544547). That crystal was made under high pressure. The relaxed volume is 1.6% smaller. In the measured cell, the relaxed fractional coordinates put every atom within 0.05 Å of its measured place."], "notes_on_the_results": {"notes": ["Relaxed AlO(OH): space group Pmn2_1, 8 atoms in the primitive cell, 6.93 Å³ per atom, 3.59 g/cm³", "Neighbours: Al has 6 O (3 at 1.85, 2 at 1.95 and 1 at 2.04 Å) [AlO₆ octahedron, uneven bonds, angles 84 to 99°]. O1 has 1 H at 1.55 Å on another atom and 3 Al at 1.85 Å. O2 has 1 H at 1.00 Å and 3 Al (2 at 1.95 and 1 at 2.04 Å). H has 1 O at 1.00 Å, and faces 1 O at 1.55 Å (O–H···O 176°). The shortest Al–Al distance is 2.81 Å.", "Formation energy: −2.527 eV per atom, from fcc Al (space group Fm-3m), O₂ molecules and H₂ molecules.", "Magnetism: no moments.", "r²SCAN had relaxed the crystal to 7.05 Å³ per atom.", "Band gap (r²SCAN0): 9.41 eV, direct, at Γ. On this structure r²SCAN's gap is 7.06 eV, from the zone-boundary point k = (0, 0.5, 0) to Γ, and its least direct gap is 7.08 eV. Here k is in the reciprocal axes of the conventional cell."]}, "run_times": {"this_calculation": ["r²SCAN single point, 4 runs (8 atoms): from 3 s (54 k-points) to 6 s (700 k-points) on 4 vCPUs (AMD EPYC), summing to 20 s.", "r²SCAN relaxation (8 atoms, 144 k-points, 6 steps): 9 s on 4 vCPUs (AMD EPYC).", "r²SCAN0 relaxation (8 atoms, 54 k-points, 6 steps): 15 s on 16 vCPUs (Intel Xeon).", "r²SCAN single point with band energies, 2 runs (8 atoms, 168 k-points): 4 s (bands at 16 k-points) and 6 s (bands at 199 k-points) on 4 vCPUs (AMD EPYC).", "r²SCAN0 single point with band energies (8 atoms, 108 k-points, bands at 1 k-point): 9 s on 16 vCPUs (Intel Xeon).", "Together these used 9.0 vCPU-minutes."]}}